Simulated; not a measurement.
{"material": "amorphous Sc₁O₁.₂₉N₀.₁₄ on 4H-SiC", "family": "amorphous insulators on GaN and silicon carbide", "design": {"channel": "4H-SiC", "host": "Sc", "guest": null, "share": 0.4, "nitrogen": 0.1}, "what": "one periodic stack of amorphous Sc₁O₁.₂₉N₀.₁₄ and 4H-SiC(0001), with two interfaces", "formula": "Sc41C120H24N7O63Si120", "method": "Quenched from the melt with the learned potential PET-MAD, and partly relaxed in r²SCAN with the channel's inner planes held. The barriers use this stack's line-up, HSE06 edges for the channel, and dielectric-dependent PBE0 edges for the vibrating glass. The channel is two mirrored halves, whose backs are capped with hydrogen and face each other across a gap.", "check_against_measurements": {"summary": "Barriers for holes were compared with 18 photoemission values from three groups, mostly of simple oxides on GaN. A change of insulator within one group's values was 0.63 eV off, against 1.03 eV for predicting no change, but among the metal oxides alone it was hardly better than predicting no change. Barriers for electrons failed the same check (1.6 eV off, no better than no change), and oxynitrides, the interface's own dipole and the other properties are unchecked.", "properties": {"barrier for holes": {"bar": "missed, with an error in a change of 0.63 eV, where 0.5 was allowed and predicting no change gives 1.03", "least_change_taken_as_resolved": "0.65 eV"}}, "failed": {"barrier for electrons": "an error in a change of 1.63 eV, against a bar of 0.50 and 1.60 for predicting no change"}}, "known_limit": "Against 12 measured cases on GaN and SiC, ten of this method's conduction edges were within about 0.8 eV, as often high as low. MgO's was about 3 eV too low, and that of an oxide of Al and Ti 1.5 eV too high. So a change in the barrier for electrons between insulators was no better than predicting none.", "caveats": ["By our own rule, a cell is partly crystallised if its cations' strongest Bragg peak is over half a perfect crystal's. Glassy ones have 0.15 to 0.4 of it, and some lie between.", "The hybrid's gaps of these glasses can miss those of real films by about 2 eV either way. Silica's is 9.9 eV against a measured 8.9 (Afanas'ev and Stesmans, 2000), and MgO's barriers on GaN are 2.3 eV for holes and 0.1 for electrons, against a measured 1.2 and 2.8 (Supardan and colleagues, 2019)."], "quench_ps": 13.8, "partly_crystallised": false, "strongest_bragg_peak_of_the_cations": 0.28, "barriers_ev": {"electrons": 0.3, "holes": 1.619}, "r2scan_gap_at_one_k_point_ev": 2.685, "largest_force_left_ev_angstrom": 0.103, "structure_from_learned_potential": {"lattice_angstrom": [[9.228, 5.328, 0.0], [-9.228, 5.328, 0.0], [0.0, 0.0, 43.657]], "sites_fractional": [["Si", 0.9978, 0.4989, 0.6286], ["Si", 0.1644, 0.8314, 0.6281], ["Si", 0.0019, 0.0003, 0.6299], ["Si", 0.1656, 0.3341, 0.6278], ["Si", 0.3304, 0.6653, 0.6278], ["Si", 0.3326, 0.1687, 0.6292], ["Si", 0.5001, 0.4989, 0.6281], ["Si", 0.6673, 0.8333, 0.6276], ["Si", 0.5005, 0.0006, 0.627], ["Si", 0.6653, 0.3351, 0.6273], ["Si", 0.8338, 0.6685, 0.6282], ["Si", 0.8352, 0.1655, 0.6269], ["C", 0.165, 0.6658, 0.6135], ["C", 0.3324, 0.9997, 0.6143], ["C", 0.166, 0.1664, 0.6137], ["C", 0.3342, 0.501, 0.6138], ["C", 0.4998, 0.833, 0.6138], ["C", 0.4988, 0.3332, 0.6132], ["C", 0.6665, 0.6669, 0.6137], ["C", 0.8342, 0.9985, 0.6137], ["C", 0.6674, 0.1675, 0.6135], ["C", 0.8326, 0.5013, 0.6139], ["C", 0.0002, 0.8338, 0.6138], ["C", 0.9987, 0.3336, 0.6133], ["Si", 0.1662, 0.6665, 0.5702], ["Si", 0.3327, 0.0, 0.5705], ["Si", 0.1664, 0.1663, 0.5706], ["Si", 0.3336, 0.5001, 0.5704], ["Si", 0.4999, 0.8332, 0.5701], ["Si", 0.4994, 0.3333, 0.5701], ["Si", 0.6667, 0.6666, 0.5702], ["Si", 0.8339, 0.9997, 0.5703], ["Si", 0.6668, 0.1669, 0.57], ["Si", 0.8333, 0.5005, 0.5703], ["Si", 0.0001, 0.8336, 0.5704], ["Si", 0.9998, 0.3334, 0.5702], ["C", 0.1667, 0.5, 0.5558], ["C", 0.3333, 0.8333, 0.5558], ["C", 0.1667, 1.0, 0.5558], ["C", 0.3333, 0.3333, 0.5558], ["C", 0.5, 0.6667, 0.5558], ["C", 0.5, 0.1667, 0.5558], ["C", 0.6667, 0.5, 0.5558], ["C", 0.8333, 0.8333, 0.5558], ["C", 0.6667, 1.0, 0.5558], ["C", 0.8333, 0.3333, 0.5558], ["C", 0.0, 0.6667, 0.5558], ["C", 0.0, 0.1667, 0.5558], ["Si", 0.1667, 0.5, 0.5124], ["Si", 0.3333, 0.8333, 0.5124], ["Si", 0.1667, 1.0, 0.5124], ["Si", 0.3333, 0.3333, 0.5124], ["Si", 0.5, 0.6667, 0.5124], ["Si", 0.5, 0.1667, 0.5124], ["Si", 0.6667, 0.5, 0.5124], ["Si", 0.8333, 0.8333, 0.5124], ["Si", 0.6667, 1.0, 0.5124], ["Si", 0.8333, 0.3333, 0.5124], ["Si", 0.0, 0.6667, 0.5124], ["Si", 0.0, 0.1667, 0.5124], ["C", 0.1667, 0.6667, 0.4979], ["C", 0.3333, 0.0, 0.4979], ["C", 0.1667, 0.1667, 0.4979], ["C", 0.3333, 0.5, 0.4979], ["C", 0.5, 0.8333, 0.4979], ["C", 0.5, 0.3333, 0.4979], ["C", 0.6667, 0.6667, 0.4979], ["C", 0.8333, 0.0, 0.4979], ["C", 0.6667, 0.1667, 0.4979], ["C", 0.8333, 0.5, 0.4979], ["C", 0.0, 0.8333, 0.4979], ["C", 0.0, 0.3333, 0.4979], ["Si", 0.1667, 0.6667, 0.4547], ["Si", 0.3333, 0.0, 0.4547], ["Si", 0.1667, 0.1667, 0.4547], ["Si", 0.3333, 0.5, 0.4547], ["Si", 0.5, 0.8333, 0.4547], ["Si", 0.5, 0.3333, 0.4547], ["Si", 0.6667, 0.6667, 0.4547], ["Si", 0.8333, 0.0, 0.4547], ["Si", 0.6667, 0.1667, 0.4547], ["Si", 0.8333, 0.5, 0.4547], ["Si", 0.0, 0.8333, 0.4547], ["Si", 0.0, 0.3333, 0.4547], ["C", 1.0, 0.5, 0.4404], ["C", 0.1667, 0.8333, 0.4404], ["C", 0.0, 0.0, 0.4404], ["C", 0.1667, 0.3333, 0.4404], ["C", 0.3333, 0.6667, 0.4404], ["C", 0.3333, 0.1667, 0.4404], ["C", 0.5, 0.5, 0.4404], ["C", 0.6667, 0.8333, 0.4404], ["C", 0.5, 1.0, 0.4404], ["C", 0.6667, 0.3333, 0.4404], ["C", 0.8333, 0.6667, 0.4404], ["C", 0.8333, 0.1667, 0.4404], ["Si", 1.0, 0.5, 0.397], ["Si", 0.1667, 0.8333, 0.397], ["Si", 0.0, 0.0, 0.397], ["Si", 0.1667, 0.3333, 0.397], ["Si", 0.3333, 0.6667, 0.397], ["Si", 0.3333, 0.1667, 0.397], ["Si", 0.5, 0.5, 0.397], ["Si", 0.6667, 0.8333, 0.397], ["Si", 0.5, 1.0, 0.397], ["Si", 0.6667, 0.3333, 0.397], ["Si", 0.8333, 0.6667, 0.397], ["Si", 0.8333, 0.1667, 0.397], ["C", 0.1667, 0.6667, 0.3826], ["C", 0.3333, 0.0, 0.3826], ["C", 0.1667, 0.1667, 0.3826], ["C", 0.3333, 0.5, 0.3826], ["C", 0.5, 0.8333, 0.3826], ["C", 0.5, 0.3333, 0.3826], ["C", 0.6667, 0.6667, 0.3826], ["C", 0.8333, 0.0, 0.3826], ["C", 0.6667, 0.1667, 0.3826], ["C", 0.8333, 0.5, 0.3826], ["C", 0.0, 0.8333, 0.3826], ["C", 0.0, 0.3333, 0.3826], ["H", 0.1667, 0.6667, 0.3581], ["H", 0.3333, 0.0, 0.3581], ["H", 0.1667, 0.1667, 0.3581], ["H", 0.3333, 0.5, 0.3581], ["H", 0.5, 0.8333, 0.3581], ["H", 0.5, 0.3333, 0.3581], ["H", 0.6667, 0.6667, 0.3581], ["H", 0.8333, 0.0, 0.3581], ["H", 0.6667, 0.1667, 0.3581], ["H", 0.8333, 0.5, 0.3581], ["H", 0.0, 0.8333, 0.3581], ["H", 0.0, 0.3333, 0.3581], ["Si", 0.9995, 0.502, 0.9998], ["Si", 0.1734, 0.8357, 0.9999], ["Si", 0.0051, 0.0036, 0.9994], ["Si", 0.1668, 0.3374, 0.0009], ["Si", 0.3359, 0.6714, 0.0011], ["Si", 0.3338, 0.1705, 0.999], ["Si", 0.5078, 0.5065, 0.9987], ["Si", 0.671, 0.8349, 0.9996], ["Si", 0.504, 0.0006, 0.9979], ["Si", 0.6718, 0.3379, 0.9987], ["Si", 0.8391, 0.6718, 0.0002], ["Si", 0.8355, 0.1664, 0.9995], ["C", 0.1674, 0.6674, 0.0146], ["C", 0.3384, 0.0045, 0.0132], ["C", 0.1689, 0.171, 0.0143], ["C", 0.3368, 0.5031, 0.0138], ["C", 0.5041, 0.8363, 0.0143], ["C", 0.5029, 0.3359, 0.0132], ["C", 0.672, 0.6703, 0.0145], ["C", 0.8371, 0.0016, 0.0141], ["C", 0.6689, 0.1687, 0.0129], ["C", 0.835, 0.5032, 0.0144], ["C", 0.0061, 0.8374, 0.0141], ["C", 0.9998, 0.3351, 0.0144], ["Si", 0.1664, 0.6666, 0.0578], ["Si", 0.3346, 0.0011, 0.0571], ["Si", 0.1671, 0.1673, 0.0576], ["Si", 0.3342, 0.5005, 0.0575], ["Si", 0.5009, 0.8341, 0.0575], ["Si", 0.5006, 0.3337, 0.057], ["Si", 0.6674, 0.6672, 0.0576], ["Si", 0.834, 0.0002, 0.0574], ["Si", 0.6666, 0.1669, 0.057], ["Si", 0.8333, 0.5005, 0.0576], ["Si", 0.001, 0.8341, 0.0575], ["Si", 0.9997, 0.3336, 0.0577], ["C", 0.1667, 0.5, 0.072], ["C", 0.3333, 0.8333, 0.072], ["C", 0.1667, 1.0, 0.072], ["C", 0.3333, 0.3333, 0.072], ["C", 0.5, 0.6667, 0.072], ["C", 0.5, 0.1667, 0.072], ["C", 0.6667, 0.5, 0.072], ["C", 0.8333, 0.8333, 0.072], ["C", 0.6667, 1.0, 0.072], ["C", 0.8333, 0.3333, 0.072], ["C", 0.0, 0.6667, 0.072], ["C", 0.0, 0.1667, 0.072], ["Si", 0.1667, 0.5, 0.1153], ["Si", 0.3333, 0.8333, 0.1153], ["Si", 0.1667, 1.0, 0.1153], ["Si", 0.3333, 0.3333, 0.1153], ["Si", 0.5, 0.6667, 0.1153], ["Si", 0.5, 0.1667, 0.1153], ["Si", 0.6667, 0.5, 0.1153], ["Si", 0.8333, 0.8333, 0.1153], ["Si", 0.6667, 1.0, 0.1153], ["Si", 0.8333, 0.3333, 0.1153], ["Si", 0.0, 0.6667, 0.1153], ["Si", 0.0, 0.1667, 0.1153], ["C", 0.1667, 0.6667, 0.1298], ["C", 0.3333, 0.0, 0.1298], ["C", 0.1667, 0.1667, 0.1298], ["C", 0.3333, 0.5, 0.1298], ["C", 0.5, 0.8333, 0.1298], ["C", 0.5, 0.3333, 0.1298], ["C", 0.6667, 0.6667, 0.1298], ["C", 0.8333, 0.0, 0.1298], ["C", 0.6667, 0.1667, 0.1298], ["C", 0.8333, 0.5, 0.1298], ["C", 0.0, 0.8333, 0.1298], ["C", 0.0, 0.3333, 0.1298], ["Si", 0.1667, 0.6667, 0.173], ["Si", 0.3333, 0.0, 0.173], ["Si", 0.1667, 0.1667, 0.173], ["Si", 0.3333, 0.5, 0.173], ["Si", 0.5, 0.8333, 0.173], ["Si", 0.5, 0.3333, 0.173], ["Si", 0.6667, 0.6667, 0.173], ["Si", 0.8333, 0.0, 0.173], ["Si", 0.6667, 0.1667, 0.173], ["Si", 0.8333, 0.5, 0.173], ["Si", 0.0, 0.8333, 0.173], ["Si", 0.0, 0.3333, 0.173], ["C", 1.0, 0.5, 0.1873], ["C", 0.1667, 0.8333, 0.1873], ["C", 0.0, 0.0, 0.1873], ["C", 0.1667, 0.3333, 0.1873], ["C", 0.3333, 0.6667, 0.1873], ["C", 0.3333, 0.1667, 0.1873], ["C", 0.5, 0.5, 0.1873], ["C", 0.6667, 0.8333, 0.1873], ["C", 0.5, 1.0, 0.1873], ["C", 0.6667, 0.3333, 0.1873], ["C", 0.8333, 0.6667, 0.1873], ["C", 0.8333, 0.1667, 0.1873], ["Si", 1.0, 0.5, 0.2307], ["Si", 0.1667, 0.8333, 0.2307], ["Si", 0.0, 0.0, 0.2307], ["Si", 0.1667, 0.3333, 0.2307], ["Si", 0.3333, 0.6667, 0.2307], ["Si", 0.3333, 0.1667, 0.2307], ["Si", 0.5, 0.5, 0.2307], ["Si", 0.6667, 0.8333, 0.2307], ["Si", 0.5, 1.0, 0.2307], ["Si", 0.6667, 0.3333, 0.2307], ["Si", 0.8333, 0.6667, 0.2307], ["Si", 0.8333, 0.1667, 0.2307], ["C", 0.1667, 0.6667, 0.2451], ["C", 0.3333, 0.0, 0.2451], ["C", 0.1667, 0.1667, 0.2451], ["C", 0.3333, 0.5, 0.2451], ["C", 0.5, 0.8333, 0.2451], ["C", 0.5, 0.3333, 0.2451], ["C", 0.6667, 0.6667, 0.2451], ["C", 0.8333, 0.0, 0.2451], ["C", 0.6667, 0.1667, 0.2451], ["C", 0.8333, 0.5, 0.2451], ["C", 0.0, 0.8333, 0.2451], ["C", 0.0, 0.3333, 0.2451], ["H", 0.1667, 0.6667, 0.2697], ["H", 0.3333, 0.0, 0.2697], ["H", 0.1667, 0.1667, 0.2697], ["H", 0.3333, 0.5, 0.2697], ["H", 0.5, 0.8333, 0.2697], ["H", 0.5, 0.3333, 0.2697], ["H", 0.6667, 0.6667, 0.2697], ["H", 0.8333, 0.0, 0.2697], ["H", 0.6667, 0.1667, 0.2697], ["H", 0.8333, 0.5, 0.2697], ["H", 0.0, 0.8333, 0.2697], ["H", 0.0, 0.3333, 0.2697], ["O", 0.0605, 0.8732, 0.777], ["O", 0.0863, 0.3029, 0.9032], ["Sc", 0.9164, 0.9079, 0.8757], ["O", 0.0115, 0.151, 0.7248], ["Sc", 0.504, 0.3307, 0.9369], ["N", 0.7191, 0.8473, 0.9001], ["Sc", 0.8225, 0.4979, 0.7464], ["Sc", 0.7746, 0.4033, 0.8127], ["Sc", 0.5353, 0.769, 0.8763], ["N", 0.0016, 0.9988, 0.6694], ["O", 0.3998, 0.0141, 0.7734], ["Sc", 0.3332, 0.0058, 0.6918], ["O", 0.3203, 0.8217, 0.7168], ["O", 0.6634, 0.8311, 0.6663], ["N", 0.9044, 0.7211, 0.9034], ["Sc", 0.3438, 0.4958, 0.7465], ["Sc", 0.6129, 0.6005, 0.8135], ["O", 0.7841, 0.8079, 0.8241], ["O", 0.7737, 0.1686, 0.9013], ["Sc", 0.0002, 0.3133, 0.7504], ["O", 0.2107, 0.8417, 0.8996], ["Sc", 0.1325, 0.2395, 0.8172], ["O", 0.5085, 0.9254, 0.9014], ["O", 0.4716, 0.1886, 0.8902], ["O", 0.0209, 0.0093, 0.9619], ["O", 0.6443, 0.482, 0.9071], ["Sc", 0.3432, 0.5156, 0.9411], ["O", 0.1623, 0.4822, 0.727], ["O", 0.9738, 0.5877, 0.8313], ["O", 0.9556, 0.1142, 0.7859], ["Sc", 0.2513, 0.0341, 0.872], ["Sc", 0.9618, 0.3341, 0.9332], ["O", 0.6305, 0.2788, 0.7792], ["N", 0.5171, 0.5175, 0.9596], ["Sc", 0.0861, 0.0579, 0.759], ["O", 0.5161, 0.1605, 0.7152], ["O", 0.3496, 0.6247, 0.9021], ["O", 0.6614, 0.3322, 0.665], ["O", 0.1646, 0.3383, 0.6646], ["Sc", 0.8466, 0.0108, 0.6949], ["O", 0.9987, 0.5014, 0.6656], ["O", 0.9366, 0.4318, 0.7798], ["O", 0.325, 0.1784, 0.9611], ["O", 0.5211, 0.6358, 0.7782], ["O", 0.9459, 0.107, 0.8485], ["Sc", 0.0569, 0.8662, 0.933], ["Sc", 0.6036, 0.1145, 0.7527], ["O", 0.5797, 0.9183, 0.842], ["Sc", 0.2037, 0.8343, 0.7539], ["O", 0.5149, 0.4998, 0.6659], ["Sc", 0.1458, 0.6131, 0.6963], ["Sc", 0.34, 0.825, 0.9313], ["O", 0.8362, 0.1606, 0.9618], ["O", 0.583, 0.3937, 0.8284], ["O", 0.1597, 0.828, 0.6667], ["Sc", 0.9281, 0.2907, 0.8688], ["Sc", 0.7857, 0.0102, 0.8183], ["O", 0.5072, 0.6808, 0.72], ["Sc", 0.1149, 0.5334, 0.8056], ["Sc", 0.9967, 0.8248, 0.6953], ["N", 0.9515, 0.4698, 0.8982], ["Sc", 0.5015, 0.3357, 0.6969], ["O", 0.1591, 0.3452, 0.9625], ["Sc", 0.8396, 0.5217, 0.9281], ["Sc", 0.0339, 0.674, 0.8763], ["O", 0.8287, 0.1544, 0.6649], ["Sc", 0.588, 0.0987, 0.8709], ["Sc", 0.5014, 0.3785, 0.8707], ["O", 0.6284, 0.9622, 0.7813], ["O", 0.5064, 0.9852, 0.9603], ["Sc", 0.6874, 0.9934, 0.9304], ["O", 0.2868, 0.2601, 0.8507], ["O", 0.1818, 0.4039, 0.7824], ["O", 0.4126, 0.0483, 0.8354], ["O", 0.8346, 0.6801, 0.6661], ["O", 0.5052, 0.0015, 0.6656], ["O", 0.0671, 0.8743, 0.8487], ["Sc", 0.9505, 0.7604, 0.8119], ["O", 0.7579, 0.232, 0.8391], ["O", 0.8152, 0.8317, 0.7221], ["Sc", 0.4307, 0.1929, 0.8019], ["O", 0.1879, 0.8347, 0.9625], ["O", 0.3514, 0.3609, 0.9104], ["O", 0.1708, 0.9833, 0.7223], ["O", 0.7824, 0.5849, 0.7885], ["Sc", 0.2658, 0.4339, 0.8753], ["Sc", 0.4381, 0.9049, 0.8074], ["N", 0.3368, 0.1744, 0.6683], ["N", 0.1017, 0.0281, 0.9015], ["O", 0.3407, 0.3355, 0.7231], ["O", 0.0154, 0.6662, 0.7265], ["O", 0.8521, 0.6828, 0.9623], ["O", 0.9857, 0.4951, 0.9623], ["O", 0.2516, 0.735, 0.7917], ["O", 0.6787, 0.8368, 0.9621], ["O", 0.6566, 0.9874, 0.7193], ["O", 0.3324, 0.6757, 0.9634], ["Sc", 0.6647, 0.6551, 0.6937], ["O", 0.3258, 0.6717, 0.6655], ["Sc", 0.6992, 0.2001, 0.6899], ["Sc", 0.6467, 0.818, 0.7515], ["Sc", 0.1758, 0.2011, 0.6914], ["O", 0.2471, 0.181, 0.7877], ["O", 0.6722, 0.5039, 0.7202], ["O", 0.4862, 0.568, 0.8544], ["Sc", 0.1586, 0.1854, 0.931], ["Sc", 0.706, 0.6953, 0.9304], ["Sc", 0.4861, 0.8245, 0.6923], ["O", 0.6785, 0.3492, 0.9608], ["O", 0.1233, 0.4134, 0.842], ["O", 0.8085, 0.2928, 0.7294]]}, "structure_after_r2scan": {"lattice_angstrom": [[9.228, 5.328, 0.0], [-9.228, 5.328, 0.0], [0.0, 0.0, 43.657]], "sites_fractional": [["Si", 0.9966, 0.4975, 0.6283], ["Si", 0.163, 0.8298, 0.6281], ["Si", 0.0006, 0.9994, 0.63], ["Si", 0.1646, 0.3334, 0.6278], ["Si", 0.3291, 0.664, 0.6276], ["Si", 0.3316, 0.1679, 0.6293], ["Si", 0.4992, 0.4977, 0.6279], ["Si", 0.6657, 0.8321, 0.6276], ["Si", 0.4992, 0.9995, 0.6271], ["Si", 0.6643, 0.3339, 0.6272], ["Si", 0.8327, 0.6674, 0.628], ["Si", 0.8337, 0.1646, 0.6271], ["C", 0.1639, 0.6648, 0.6134], ["C", 0.3312, 0.9986, 0.6145], ["C", 0.165, 0.166, 0.6138], ["C", 0.3333, 0.5, 0.6139], ["C", 0.4986, 0.832, 0.6138], ["C", 0.498, 0.3322, 0.6132], ["C", 0.6655, 0.666, 0.6137], ["C", 0.8328, 0.9977, 0.6138], ["C", 0.6662, 0.1665, 0.6136], ["C", 0.8315, 0.5002, 0.6138], ["C", 0.9993, 0.8329, 0.6139], ["C", 0.9978, 0.3323, 0.6133], ["Si", 0.1659, 0.6663, 0.5702], ["Si", 0.3326, 0.9997, 0.5705], ["Si", 0.1662, 0.1662, 0.5706], ["Si", 0.3334, 0.4998, 0.5704], ["Si", 0.4997, 0.8329, 0.5702], ["Si", 0.4992, 0.333, 0.5702], ["Si", 0.6665, 0.6665, 0.5702], ["Si", 0.8337, 0.9995, 0.5703], ["Si", 0.6666, 0.1667, 0.5701], ["Si", 0.8331, 0.5003, 0.5703], ["Si", 1.0, 0.8335, 0.5704], ["Si", 0.9995, 0.3331, 0.5702], ["C", 0.1667, 0.5, 0.5558], ["C", 0.3333, 0.8333, 0.5558], ["C", 0.1667, 1.0, 0.5558], ["C", 0.3333, 0.3333, 0.5558], ["C", 0.5, 0.6667, 0.5558], ["C", 0.5, 0.1667, 0.5558], ["C", 0.6667, 0.5, 0.5558], ["C", 0.8333, 0.8333, 0.5558], ["C", 0.6667, 1.0, 0.5558], ["C", 0.8333, 0.3333, 0.5558], ["C", 0.0, 0.6667, 0.5558], ["C", 0.0, 0.1667, 0.5558], ["Si", 0.1667, 0.5, 0.5124], ["Si", 0.3333, 0.8333, 0.5124], ["Si", 0.1667, 1.0, 0.5124], ["Si", 0.3333, 0.3333, 0.5124], ["Si", 0.5, 0.6667, 0.5124], ["Si", 0.5, 0.1667, 0.5124], ["Si", 0.6667, 0.5, 0.5124], ["Si", 0.8333, 0.8333, 0.5124], ["Si", 0.6667, 1.0, 0.5124], ["Si", 0.8333, 0.3333, 0.5124], ["Si", 0.0, 0.6667, 0.5124], ["Si", 0.0, 0.1667, 0.5124], ["C", 0.1667, 0.6667, 0.4979], ["C", 0.3333, 0.0, 0.4979], ["C", 0.1667, 0.1667, 0.4979], ["C", 0.3333, 0.5, 0.4979], ["C", 0.5, 0.8333, 0.4979], ["C", 0.5, 0.3333, 0.4979], ["C", 0.6667, 0.6667, 0.4979], ["C", 0.8333, 0.0, 0.4979], ["C", 0.6667, 0.1667, 0.4979], ["C", 0.8333, 0.5, 0.4979], ["C", 0.0, 0.8333, 0.4979], ["C", 0.0, 0.3333, 0.4979], ["Si", 0.1667, 0.6667, 0.4547], ["Si", 0.3333, 0.0, 0.4547], ["Si", 0.1667, 0.1667, 0.4547], ["Si", 0.3333, 0.5, 0.4547], ["Si", 0.5, 0.8333, 0.4547], ["Si", 0.5, 0.3333, 0.4547], ["Si", 0.6667, 0.6667, 0.4547], ["Si", 0.8333, 0.0, 0.4547], ["Si", 0.6667, 0.1667, 0.4547], ["Si", 0.8333, 0.5, 0.4547], ["Si", 0.0, 0.8333, 0.4547], ["Si", 0.0, 0.3333, 0.4547], ["C", 1.0, 0.5, 0.4404], ["C", 0.1667, 0.8333, 0.4404], ["C", 0.0, 0.0, 0.4404], ["C", 0.1667, 0.3333, 0.4404], ["C", 0.3333, 0.6667, 0.4404], ["C", 0.3333, 0.1667, 0.4404], ["C", 0.5, 0.5, 0.4404], ["C", 0.6667, 0.8333, 0.4404], ["C", 0.5, 1.0, 0.4404], ["C", 0.6667, 0.3333, 0.4404], ["C", 0.8333, 0.6667, 0.4404], ["C", 0.8333, 0.1667, 0.4404], ["Si", 1.0, 0.5, 0.397], ["Si", 0.1667, 0.8333, 0.397], ["Si", 0.0, 0.0, 0.397], ["Si", 0.1667, 0.3333, 0.397], ["Si", 0.3333, 0.6667, 0.397], ["Si", 0.3333, 0.1667, 0.397], ["Si", 0.5, 0.5, 0.397], ["Si", 0.6667, 0.8333, 0.397], ["Si", 0.5, 1.0, 0.397], ["Si", 0.6667, 0.3333, 0.397], ["Si", 0.8333, 0.6667, 0.397], ["Si", 0.8333, 0.1667, 0.397], ["C", 0.1667, 0.6667, 0.3826], ["C", 0.3333, 0.0, 0.3826], ["C", 0.1667, 0.1667, 0.3826], ["C", 0.3333, 0.5, 0.3826], ["C", 0.5, 0.8333, 0.3826], ["C", 0.5, 0.3333, 0.3826], ["C", 0.6667, 0.6667, 0.3826], ["C", 0.8333, 0.0, 0.3826], ["C", 0.6667, 0.1667, 0.3826], ["C", 0.8333, 0.5, 0.3826], ["C", 0.0, 0.8333, 0.3826], ["C", 0.0, 0.3333, 0.3826], ["H", 0.1667, 0.6667, 0.3581], ["H", 0.3333, 0.0, 0.3581], ["H", 0.1667, 0.1667, 0.3581], ["H", 0.3333, 0.5, 0.3581], ["H", 0.5, 0.8333, 0.3581], ["H", 0.5, 0.3333, 0.3581], ["H", 0.6667, 0.6667, 0.3581], ["H", 0.8333, 0.0, 0.3581], ["H", 0.6667, 0.1667, 0.3581], ["H", 0.8333, 0.5, 0.3581], ["H", 0.0, 0.8333, 0.3581], ["H", 0.0, 0.3333, 0.3581], ["Si", 0.9973, 0.4996, 0.9999], ["Si", 0.1709, 0.8335, 0.0003], ["Si", 0.0023, 0.0007, 0.9996], ["Si", 0.1641, 0.3345, 0.0009], ["Si", 0.3337, 0.669, 0.001], ["Si", 0.331, 0.1671, 0.9992], ["Si", 0.5054, 0.5036, 0.9986], ["Si", 0.6685, 0.8322, 0.9998], ["Si", 0.5017, 0.9981, 0.9983], ["Si", 0.6692, 0.3346, 0.999], ["Si", 0.8368, 0.6691, 0.0004], ["Si", 0.833, 0.1635, 0.9997], ["C", 0.1657, 0.6653, 0.0145], ["C", 0.3363, 0.0021, 0.0134], ["C", 0.1665, 0.1684, 0.0143], ["C", 0.3346, 0.5008, 0.0137], ["C", 0.5018, 0.8337, 0.0143], ["C", 0.5007, 0.3332, 0.0132], ["C", 0.6696, 0.6678, 0.0144], ["C", 0.8349, 0.9991, 0.0141], ["C", 0.6671, 0.1663, 0.0131], ["C", 0.833, 0.5008, 0.0144], ["C", 0.0039, 0.835, 0.0141], ["C", 0.9978, 0.3328, 0.0143], ["Si", 0.166, 0.6661, 0.0577], ["Si", 0.3343, 0.0007, 0.0571], ["Si", 0.1666, 0.1669, 0.0576], ["Si", 0.3338, 0.5001, 0.0574], ["Si", 0.5005, 0.8336, 0.0575], ["Si", 0.5002, 0.3333, 0.057], ["Si", 0.6671, 0.6667, 0.0575], ["Si", 0.8336, 0.9997, 0.0574], ["Si", 0.6663, 0.1664, 0.057], ["Si", 0.833, 0.5, 0.0576], ["Si", 0.0007, 0.8337, 0.0575], ["Si", 0.9993, 0.3331, 0.0576], ["C", 0.1667, 0.5, 0.072], ["C", 0.3333, 0.8333, 0.072], ["C", 0.1667, 1.0, 0.072], ["C", 0.3333, 0.3333, 0.072], ["C", 0.5, 0.6667, 0.072], ["C", 0.5, 0.1667, 0.072], ["C", 0.6667, 0.5, 0.072], ["C", 0.8333, 0.8333, 0.072], ["C", 0.6667, 1.0, 0.072], ["C", 0.8333, 0.3333, 0.072], ["C", 0.0, 0.6667, 0.072], ["C", 0.0, 0.1667, 0.072], ["Si", 0.1667, 0.5, 0.1153], ["Si", 0.3333, 0.8333, 0.1153], ["Si", 0.1667, 1.0, 0.1153], ["Si", 0.3333, 0.3333, 0.1153], ["Si", 0.5, 0.6667, 0.1153], ["Si", 0.5, 0.1667, 0.1153], ["Si", 0.6667, 0.5, 0.1153], ["Si", 0.8333, 0.8333, 0.1153], ["Si", 0.6667, 1.0, 0.1153], ["Si", 0.8333, 0.3333, 0.1153], ["Si", 0.0, 0.6667, 0.1153], ["Si", 0.0, 0.1667, 0.1153], ["C", 0.1667, 0.6667, 0.1298], ["C", 0.3333, 0.0, 0.1298], ["C", 0.1667, 0.1667, 0.1298], ["C", 0.3333, 0.5, 0.1298], ["C", 0.5, 0.8333, 0.1298], ["C", 0.5, 0.3333, 0.1298], ["C", 0.6667, 0.6667, 0.1298], ["C", 0.8333, 0.0, 0.1298], ["C", 0.6667, 0.1667, 0.1298], ["C", 0.8333, 0.5, 0.1298], ["C", 0.0, 0.8333, 0.1298], ["C", 0.0, 0.3333, 0.1298], ["Si", 0.1667, 0.6667, 0.173], ["Si", 0.3333, 0.0, 0.173], ["Si", 0.1667, 0.1667, 0.173], ["Si", 0.3333, 0.5, 0.173], ["Si", 0.5, 0.8333, 0.173], ["Si", 0.5, 0.3333, 0.173], ["Si", 0.6667, 0.6667, 0.173], ["Si", 0.8333, 0.0, 0.173], ["Si", 0.6667, 0.1667, 0.173], ["Si", 0.8333, 0.5, 0.173], ["Si", 0.0, 0.8333, 0.173], ["Si", 0.0, 0.3333, 0.173], ["C", 1.0, 0.5, 0.1873], ["C", 0.1667, 0.8333, 0.1873], ["C", 0.0, 0.0, 0.1873], ["C", 0.1667, 0.3333, 0.1873], ["C", 0.3333, 0.6667, 0.1873], ["C", 0.3333, 0.1667, 0.1873], ["C", 0.5, 0.5, 0.1873], ["C", 0.6667, 0.8333, 0.1873], ["C", 0.5, 1.0, 0.1873], ["C", 0.6667, 0.3333, 0.1873], ["C", 0.8333, 0.6667, 0.1873], ["C", 0.8333, 0.1667, 0.1873], ["Si", 1.0, 0.5, 0.2307], ["Si", 0.1667, 0.8333, 0.2307], ["Si", 0.0, 0.0, 0.2307], ["Si", 0.1667, 0.3333, 0.2307], ["Si", 0.3333, 0.6667, 0.2307], ["Si", 0.3333, 0.1667, 0.2307], ["Si", 0.5, 0.5, 0.2307], ["Si", 0.6667, 0.8333, 0.2307], ["Si", 0.5, 1.0, 0.2307], ["Si", 0.6667, 0.3333, 0.2307], ["Si", 0.8333, 0.6667, 0.2307], ["Si", 0.8333, 0.1667, 0.2307], ["C", 0.1667, 0.6667, 0.2451], ["C", 0.3333, 0.0, 0.2451], ["C", 0.1667, 0.1667, 0.2451], ["C", 0.3333, 0.5, 0.2451], ["C", 0.5, 0.8333, 0.2451], ["C", 0.5, 0.3333, 0.2451], ["C", 0.6667, 0.6667, 0.2451], ["C", 0.8333, 0.0, 0.2451], ["C", 0.6667, 0.1667, 0.2451], ["C", 0.8333, 0.5, 0.2451], ["C", 0.0, 0.8333, 0.2451], ["C", 0.0, 0.3333, 0.2451], ["H", 0.1667, 0.6667, 0.2697], ["H", 0.3333, 0.0, 0.2697], ["H", 0.1667, 0.1667, 0.2697], ["H", 0.3333, 0.5, 0.2697], ["H", 0.5, 0.8333, 0.2697], ["H", 0.5, 0.3333, 0.2697], ["H", 0.6667, 0.6667, 0.2697], ["H", 0.8333, 0.0, 0.2697], ["H", 0.6667, 0.1667, 0.2697], ["H", 0.8333, 0.5, 0.2697], ["H", 0.0, 0.8333, 0.2697], ["H", 0.0, 0.3333, 0.2697], ["O", 0.0558, 0.8633, 0.7773], ["O", 0.0791, 0.2926, 0.9035], ["Sc", 0.9073, 0.8975, 0.8759], ["O", 0.0092, 0.1482, 0.7253], ["Sc", 0.4984, 0.3214, 0.9372], ["N", 0.7102, 0.8372, 0.9004], ["Sc", 0.8194, 0.4951, 0.7467], ["Sc", 0.7689, 0.3933, 0.8132], ["Sc", 0.5262, 0.7577, 0.8767], ["N", 0.0004, 0.9975, 0.6696], ["O", 0.3948, 0.0059, 0.7736], ["Sc", 0.3302, 0.0028, 0.6921], ["O", 0.3185, 0.8193, 0.7168], ["O", 0.6617, 0.8291, 0.6663], ["N", 0.8959, 0.7114, 0.9037], ["Sc", 0.3412, 0.4943, 0.747], ["Sc", 0.6061, 0.5898, 0.8138], ["O", 0.7775, 0.7946, 0.8253], ["O", 0.7661, 0.1584, 0.9015], ["Sc", 0.9998, 0.315, 0.7493], ["O", 0.2034, 0.8344, 0.9001], ["Sc", 0.1238, 0.2253, 0.8179], ["O", 0.5013, 0.9155, 0.9019], ["O", 0.4637, 0.1782, 0.8905], ["O", 0.0158, 0.0042, 0.962], ["O", 0.6384, 0.4727, 0.9074], ["Sc", 0.3377, 0.5088, 0.941], ["O", 0.1612, 0.4836, 0.7269], ["O", 0.9682, 0.5779, 0.8316], ["O", 0.9478, 0.0908, 0.7873], ["Sc", 0.2436, 0.0241, 0.8725], ["Sc", 0.9599, 0.3292, 0.934], ["O", 0.6255, 0.2686, 0.78], ["N", 0.5125, 0.5106, 0.9593], ["Sc", 0.0818, 0.0496, 0.7596], ["O", 0.5124, 0.1575, 0.7154], ["O", 0.3404, 0.6125, 0.9016], ["O", 0.6585, 0.3292, 0.665], ["O", 0.1628, 0.3368, 0.6647], ["Sc", 0.8448, 0.0093, 0.695], ["O", 0.9962, 0.499, 0.6654], ["O", 0.9323, 0.4251, 0.7799], ["O", 0.3206, 0.1722, 0.9613], ["O", 0.518, 0.6306, 0.7783], ["O", 0.9371, 0.0952, 0.8492], ["Sc", 0.0486, 0.8578, 0.9335], ["Sc", 0.5981, 0.1076, 0.7529], ["O", 0.5722, 0.9066, 0.8423], ["Sc", 0.2005, 0.8272, 0.7542], ["O", 0.5129, 0.4974, 0.6657], ["Sc", 0.1437, 0.6125, 0.6957], ["Sc", 0.3348, 0.8227, 0.9325], ["O", 0.8325, 0.1558, 0.9619], ["O", 0.5771, 0.3841, 0.8288], ["O", 0.1577, 0.8252, 0.6667], ["Sc", 0.9198, 0.2803, 0.8697], ["Sc", 0.7785, 0.9934, 0.819], ["O", 0.5054, 0.6781, 0.72], ["Sc", 0.1093, 0.5233, 0.806], ["Sc", 0.9942, 0.8218, 0.6955], ["N", 0.946, 0.4621, 0.8986], ["Sc", 0.4986, 0.3334, 0.697], ["O", 0.1554, 0.3407, 0.9625], ["Sc", 0.8333, 0.5134, 0.9289], ["Sc", 0.0272, 0.6663, 0.8768], ["O", 0.8258, 0.1525, 0.6651], ["Sc", 0.5807, 0.0877, 0.8714], ["Sc", 0.4958, 0.3697, 0.8714], ["O", 0.6237, 0.9544, 0.7815], ["O", 0.5027, 0.9824, 0.9606], ["Sc", 0.6805, 0.9863, 0.9313], ["O", 0.2791, 0.2472, 0.8512], ["O", 0.1733, 0.3925, 0.782], ["O", 0.4069, 0.0375, 0.8358], ["O", 0.8331, 0.6792, 0.666], ["O", 0.5028, 0.9996, 0.6657], ["O", 0.0603, 0.864, 0.8492], ["Sc", 0.9451, 0.7503, 0.8123], ["O", 0.7503, 0.2249, 0.8402], ["O", 0.8135, 0.8289, 0.7218], ["Sc", 0.4254, 0.1833, 0.8028], ["O", 0.1836, 0.8319, 0.9627], ["O", 0.3452, 0.3513, 0.9106], ["O", 0.1681, 0.9788, 0.7226], ["O", 0.7763, 0.5755, 0.7887], ["Sc", 0.2583, 0.4206, 0.8755], ["Sc", 0.4331, 0.8955, 0.8075], ["N", 0.3337, 0.1717, 0.6685], ["N", 0.0934, 0.0204, 0.9016], ["O", 0.3389, 0.3352, 0.7233], ["O", 0.0125, 0.6625, 0.7263], ["O", 0.8487, 0.6784, 0.9624], ["O", 0.982, 0.4911, 0.9624], ["O", 0.2477, 0.7245, 0.7913], ["O", 0.674, 0.8312, 0.9623], ["O", 0.6549, 0.9849, 0.7193], ["O", 0.3297, 0.671, 0.9632], ["Sc", 0.6622, 0.6521, 0.6934], ["O", 0.3242, 0.6707, 0.6654], ["Sc", 0.696, 0.1983, 0.6901], ["Sc", 0.6455, 0.8138, 0.7514], ["Sc", 0.1736, 0.2012, 0.6917], ["O", 0.2424, 0.1719, 0.7883], ["O", 0.671, 0.5015, 0.7199], ["O", 0.478, 0.5562, 0.8543], ["Sc", 0.1528, 0.1774, 0.9317], ["Sc", 0.6993, 0.6867, 0.9312], ["Sc", 0.4845, 0.8222, 0.6922], ["O", 0.6735, 0.3429, 0.961], ["O", 0.1147, 0.3995, 0.842], ["O", 0.8056, 0.2923, 0.7294]]}, "definitions": "The barrier for holes is the channel's valence edge less the insulator's, and that for electrons is the insulator's conduction edge less the channel's. By our own rule, the glass's valence edge passes over one filled level for every 20 anions, which in oxides usually puts it 0.2 to 0.7 eV under the highest, and with nitrogen can put it further. Its conduction edge passes over up to as many empty levels that are spread over fewer than ten atoms.", "run_times": ["r²SCAN and HSE06 on the channel's crystal (8 atoms): 8 s on 16 vCPUs (Intel Xeon).", "melt, quench and vibrations of the glass with PET-MAD, 6 runs (107 atoms): 2,250 to 2,379 s each on 4 vCPUs (AMD EPYC).", "r²SCAN relaxation of the glass in the DFT code, 6 runs (107 atoms): 133 to 619 s each on 16 vCPUs (AMD EPYC, Intel Xeon).", "levels of the glass in the DFT code, once with HSE06 and twice with dielectric-dependent PBE0, 6 runs (107 atoms): 190 to 621 s each on 16 vCPUs (AMD EPYC, Intel Xeon).", "melt and quench of the insulator on the channel with PET-MAD, 10 runs (279 atoms): 700 to 2,378 s each on 16 vCPUs (AMD EPYC, Intel Xeon).", "r²SCAN relaxation of the stack in the DFT code, 10 runs (375 atoms): 166 to 859 s each on 16 vCPUs (AMD EPYC, Intel Xeon)."]}